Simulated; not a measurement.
{"property": "how strain changes a point defect's energies", "host": "bcc W", "formula": "W", "defect": "Al on a site of W", "symbol": "Al_W", "method": "Plane-wave PAW DFT, in a supercell of 128 sites with 6×6×6 k-points, Methfessel–Paxton smearing of 0.2 eV and the defect's own symmetry, at 0 K and without vibrations, dispersion or spin–orbit coupling. It started on that site and was rattled and relaxed, and no other site was searched. PBEsol relaxed the atoms to 0.005 eV/Å without strain, and to 0.01 at each strain of the series. r²SCAN and RPBE each moved the atoms again, without strain. Each method has its own lattice and elastic constants, and its cutoff's middle is 390 eV in PBEsol, 450 eV in r²SCAN and 390 eV in RPBE. Each relaxed cell was searched for lower electronic states of that symmetry. A strained one starts from the unstrained structure and magnetic order, so another form may come lower under strain. Dipoles come from the stress less the perfect supercell's, averaged over the defect's own symmetry.", "known_error": "On about 4×4×4 k-points the main method (PBEsol, or RPBE in Fe, Co and Ni) missed 63 measured volumes of solutes and vacancies in elemental metals by just over 25% of their mean size on average, with every clear sign right, which narrowly fails a mark that was set beforehand. It was worst in iron and for both vacancies that were checked, whose contractions came out about twice the measured ones. No compound was checked. The series' departures from straight lines depend on the k-mesh, and are unsure.", "definitions": "Strain and stress are positive in tension. The conventional cell's a lies along x and its b in the plane of x and y, and tensors are listed as xx, yy, zz, yz, xz and xy. The elastic dipole is minus the formation energy's slope in the strain, with the atoms' chemical potentials fixed. The relaxation volume is that energy's slope in the pressure, where 1 Å³ is 6.24 meV/GPa. It's the crystal's change of volume at a fixed number of sites. An atom's listed neighbours are only its nearest, and may leave out bonds that are over about a tenth longer. Under biaxial strain the crystal is a film on the named plane with a free face, and under uniaxial stress a bar along the named direction with free sides, both by linear elasticity.", "notes": [], "host_crystal": {"space_group": "Im-3m", "a_b_c_Å": {"PBEsol": [3.154, 3.154, 3.154], "r²SCAN": [3.169, 3.169, 3.169], "RPBE": [3.197, 3.197, 3.197]}, "volume_per_atom_Å3": {"PBEsol": 15.69, "r²SCAN": 15.91, "RPBE": 16.34}, "bulk_modulus_GPa": {"PBEsol": 322, "r²SCAN": 319, "RPBE": 293}, "elastic_constants_in_PBEsol_GPa": {"C11": 549, "C12": 209, "C44": 149}}, "structure_in_PBEsol": {"point_group_within_0.04_Å": "m-3m", "in_words": "One Al has 8 W at 2.76 Å, and lies on a site of W, which in the perfect crystal has 8 neighbours at a mean 2.73 Å.", "nearest_atoms_Å": ["Al 0.00 0.00 0.00", "W 1.59 1.59 -1.59", "W -1.59 -1.59 1.59", "W -1.59 -1.59 -1.59", "W -1.59 1.59 -1.59", "W 1.59 1.59 1.59", "W 1.59 -1.59 -1.59", "W 1.59 -1.59 1.59", "W -1.59 1.59 1.59"]}, "Bader_charges_and_volumes_in_PBEsol": "Al +1.42 e and 7.6 Å³", "elastic_dipole_eV": {"PBEsol": [-2.8, -2.8, -2.8, 0.0, 0.0, 0.0], "r²SCAN": [-2.8, -2.8, -2.8, 0.0, 0.0, 0.0], "RPBE": [-2.4, -2.4, -2.4, 0.0, 0.0, 0.0]}, "relaxation_volume_Å3": {"PBEsol": -1.4, "r²SCAN": -1.4, "RPBE": -1.3}, "slopes_of_the_formation_energy": {"meV_per_%_of_biaxial_strain": {"(1 1 0)": {"PBEsol": 32, "r²SCAN": 33, "RPBE": 28}}, "meV_per_%_of_strain_under_uniaxial_stress": {"[1 0 0]": {"PBEsol": 12, "r²SCAN": 13, "RPBE": 11}}}, "agreement_of_the_methods": "Each of the defect's volumes and slopes has 3 methods. Of the 3 that aren't close to zero, they agree on every sign, and their range is a median 14% of the largest size.", "series_in_PBEsol": {"hydrostatic_pressure": {"volume_change_%": [-1.5, 0.0, 1.5], "pressure_GPa": [5.0, 0.0, -4.67], "defect": {"change_in_formation_energy_meV": [-46, 0, 37], "mean_distance_from_Al_to_its_8_nearest_W_Å": [2.74, 2.756, 2.772]}}, "biaxial_strain_on_(1 1 0)": {"strain_%": [-2.0, -1.0, 0.0, 1.0, 2.0], "stress_GPa": [-12.59, -5.97, 0.0, 5.35, 10.14], "volume_change_per_unit_strain": 1.17, "defect": {"change_in_formation_energy_meV": [-100, -42, 0, 22, 31], "mean_distance_from_Al_to_its_8_nearest_W_Å": [2.73, 2.743, 2.756, 2.768, 2.781]}}, "uniaxial_stress_along_[1 0 0]": {"strain_%": [-1.0, 0.0, 1.0], "stress_GPa": [-4.45, 0.0, 4.21], "volume_change_per_unit_strain": 0.45, "defect": {"change_in_formation_energy_meV": [-20, 0, 5], "mean_distance_from_Al_to_its_8_nearest_W_Å": [2.751, 2.756, 2.761]}}}, "run_times": ["PBEsol relaxation, in the DFT code (128 atoms): 46 s on 32 vCPUs (AMD EPYC).", "PBEsol relaxation and search for lower states of the perfect supercell, in the DFT code (128 atoms): 66 s on 32 vCPUs (AMD EPYC).", "PBEsol relaxation and search for lower states, in the DFT code (128 atoms): 254 s on 32 vCPUs (AMD EPYC).", "PBEsol relaxations and searches for lower states under strain of the perfect supercell, in the DFT code, 3 runs (128 atoms): 230 to 774 s each on 32 vCPUs (AMD EPYC).", "PBEsol relaxations and searches for lower states under strain, in the DFT code, 3 runs (128 atoms): 555 to 1,339 s each on 32 vCPUs (AMD EPYC).", "r²SCAN relaxation and search for lower states of the perfect supercell, in the DFT code (128 atoms): 96 s on 32 vCPUs (AMD EPYC).", "r²SCAN relaxation and search for lower states, in the DFT code (128 atoms): 495 s on 32 vCPUs (AMD EPYC).", "RPBE relaxation and search for lower states of the perfect supercell, in the DFT code (128 atoms): 68 s on 32 vCPUs (AMD EPYC).", "RPBE relaxation and search for lower states, in the DFT code (128 atoms): 241 s on 32 vCPUs (AMD EPYC)."]}